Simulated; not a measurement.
{"formula": "Ba2VSi2O8", "space_group": "P4bm", "property": "Bader charges", "method": {"name": "r²SCAN+U (U = 1 eV on V), with Bader's analysis of the density", "program": "our DFT code", "known_error": "In our tests on over 100 crystals, our DFT code's and VASP's mean charges of an element differed by 0.01 e in the median, and by about 0.3 e at most, in perchlorates, where our DFT code's match a calculation with all the electrons."}, "notes": ["Sites are numbered by element in the order of the structure's list, and are given only where an element's atoms differ by 0.05 e or more.", "A Bader charge is not an oxidation state: in a salt it's usually smaller, and in an alloy it also counts how the atoms share the space.", "Our own script averages the atoms' charges, and gives any maximum of the density on a bond between two like atoms of a non-metal or metalloid to those atoms.", "The remaining notes are on the crystal's structure and ground state.", "r²SCAN+U can choose the wrong magnetic order, or give one to a crystal that really has none.", "A U can give moments to a compound with one d electron that really has none, as it does the metal SrVO₃, and VO₂, whose ions really pair."], "caution": "The crystal's structure or ground state is in some doubt; see the notes after the results.", "structure": {"cell": {"a": 8.506, "c": 5.229}, "sites": [["Ba", "4c", 0.1717, 0.6717, 0], ["V", "2a", 0, 0, 0.461], ["Si", "4c", 0.3704, 0.8704, 0.4778], ["O", "2a", 0, 0, 0.7722], ["O", "2b", 0.5, 0, 0.3656], ["O", "4c", 0.3714, 0.8714, 0.7826], ["O", "8d", 0.0775, 0.2055, 0.3456]], "relaxed_in": "r²SCAN+U (U = 1 eV on V)", "starting_structure": "a measured one from the Crystallography Open Database"}, "values": {"mean_charges_e": {"Ba": 1.67, "V": 2.17, "Si": 3.31, "O": -1.51}, "charges_of_unlike_sites_e": {"O1": -0.99, "O2": -1.7, "O3": -1.62, "O4": -1.54}, "mean_basin_volumes_Å3": {"Ba": 24.4, "V": 7.9, "Si": 2.8, "O": 15.8}}, "ground_state": {"method": "r²SCAN+U", "program": "our DFT code", "energy_above_hull_meV_per_atom": 0, "magnetic_order": "antiferromagnetic", "kind_of_order_is_decided_in_this_method": false}, "notes_on_the_results": {"notes": ["The remaining notes are on the crystal's structure and ground state.", "The magnetic order is undecided, since the lowest states are too close to rank with confidence.", "The gap depends on the order: in r²SCAN+U and on the same k-points, another state, with a net moment of 1.0 μB per formula unit, has a gap that is 0.10 eV narrower."]}, "run_times": {"this_property": ["Our DFT code, r²SCAN+U single point with Bader charges (26 atoms, 90 k-points, spin-polarised): 31 s on 16 vCPUs (AMD EPYC)."]}}